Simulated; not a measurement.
{"formula": "Y10Sn3Sb3", "space_group": "P-62m", "property": "Mössbauer parameters", "of": {"nucleus": "121Sb"}, "method": {"name": "r²SCAN", "program": "dft", "known_error": "In our tests its isomer shifts missed 16 measured ones by 0.5 mm/s on average, and its quadrupole couplings missed 83 measured ones of various elements, three of them Sb's, by 10% in the median."}, "notes": ["The parameters are for atoms at rest. Velocities are for the γ ray of 37.13 keV. The coupling is eQVzz, for the ground level's tabulated quadrupole moment Q of −543 mb (Stone, IAEA, INDC(NDS)-0833, 2021).", "The isomer shift is against InSb, from the density at the nucleus by a straight line that is fitted to the measured shifts of 16 sites. In our tests that line put InSb itself at +0.47 mm/s, and not at zero. How well it ranks similar crystals hasn't been tested.", "Spin–orbit coupling is left out, which can move the gradients at and beside Sn and Sb. In our tests it moved some heavy elements' by next to nothing, and Bi's in Bi₂Se₃ by over half."], "caution": "The crystal's structure or ground state is in some doubt; see the notes after the results.", "structure": {"cell": {"a": 8.96, "c": 6.474}, "sites": [["Y", "3f", 0.2431, 0, 0], ["Y", "3g", 0.7559, 0, 0.5], ["Y", "4h", "1/3", "2/3", 0.2505], ["Sn", "3f", 0.6088, 0, 0], ["Sb", "3g", 0.3898, 0, 0.5]], "relaxed_in": "r²SCAN", "starting_structure": "a calculated one from the Alexandria database"}, "values": {"sites": {"Sb": {"isomer_shift_mm_per_s": 1.56, "quadrupole_coupling_mm_per_s": -3.65, "Vzz_1e21_V_per_m2": 8.32, "asymmetry": 0.07, "Vzz_axis": "along c"}}}, "ground_state": {"method": "r²SCAN", "program": "dft", "energy_above_hull_meV_per_atom": 0, "magnetic_order": "none", "kind_of_order_is_decided_in_this_method": false}, "notes_on_the_results": {"notes": ["By Löwdin's projections, Sb's valence shell holds 1.49 s and 3.85 p electrons, of which the p orbital along the axis of Vzz holds 1.25 electrons, and the two across it 1.30 each on average. These counts move charge from anions to cations, so they compare only between sites with like neighbours, and to about 0.03 electron. In our tests an imbalance of under 0.2 electron followed the gradient poorly. In a few test crystals an s electron was worth about −19 mm/s of shift, and a p electron +1.", "The remaining notes are on the crystal's structure and ground state.", "The magnetic order is undecided, since the lowest states are too close to rank with confidence."]}, "run_times": {"this_property": ["r²SCAN single point with electric field gradients, 2 runs (16 atoms): 19 s (288 k-points) and 25 s (490 k-points) on 16 vCPUs (AMD EPYC).", "r²SCAN single point (16 atoms, 288 k-points): 28 s on 16 vCPUs (AMD EPYC).", "Together these used 19 vCPU-minutes."]}}